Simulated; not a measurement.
{"formula": "ZrPdIn5", "space_group": "P4/mmm", "property": "orbital make-up of the electronic states", "method": {"name": "r²SCAN, with Löwdin's projections of the states", "program": "our DFT code", "known_error": "In our tests on 61 crystals, our DFT code and VASP agreed within 0.05 eV on a centre and 1 point on a share nine times in ten, but another choice of orbitals often changes a share by 10 to 60% of itself, and typically moves a centre by 0.1 eV, or by 0.3 for an early metal's d and 0.7 for a metal's p."}, "notes": ["Our DFT code projects the states on free atoms' orbitals, made orthogonal by Löwdin's method, and our own script averages over energy, so counts and shares are approximate.", "A shell's centre is the mean energy of the middle 80% of its filled states, over all its element's atoms, and its marks are the means around their 10% and 90% points. Its count includes its share of the bonds, so a formally empty shell has one too.", "Energies are from the Fermi level, and states are counted down to −12 eV, or −17 for Zr 4d, In 5s and In 5p. A shell may have gaps between its marks, so its centre is a mean and needn't be a level. Weight in a distant band can pull a mark far out, and the centre too.", "Densities of states are of both spins, and are converged to about 5%, except beside narrow peaks and in dips. Those at the Fermi level are averaged over about 0.1 eV, so beside a steep edge they take in its tail.", "The rest of the states lies in shells that aren't named, such as most elements' outer s, or in no orbital, as between the atoms. Most metals' empty p shells aren't projected on, so their neighbours' counts and shares take in part of that weight.", "These states are calculated without spin–orbit coupling, which would split In 5p."], "structure": {"cell": {"a": 4.654, "c": 7.171}, "sites": [["Zr", "1a", 0, 0, 0], ["Pd", "1b", 0, 0, 0.5], ["In", "1c", 0.5, 0.5, 0], ["In", "4i", 0, 0.5, 0.2899]], "relaxed_in": "r²SCAN", "starting_structure": "a calculated one from the Alexandria database"}, "values": {"filled_shells": {"Zr 4d": {"electrons_per_atom": 3.2, "centre_eV": -2.32, "lower_mark_eV": -5.8, "upper_mark_eV": -0.4}, "Pd 4d": {"electrons_per_atom": 9.3, "centre_eV": -3.95, "lower_mark_eV": -5.2, "upper_mark_eV": -2.6}, "In 5s": {"electrons_per_atom": 1.1, "centre_eV": -6.22, "lower_mark_eV": -9.2, "upper_mark_eV": -2.0}, "In 5p": {"electrons_per_atom": 2.0, "centre_eV": -3.83, "lower_mark_eV": -8.0, "upper_mark_eV": -1.0}}, "states_at_the_fermi_level_per_eV_per_atom": 0.37, "mean_states_per_eV_per_atom_in_ranges_from_the_fermi_level": {"−1.5 to 0 eV": 0.34, "−0.3 to 0 eV": 0.36, "0 to 0.3 eV": 0.47, "0 to 1.5 eV": 0.64}, "shares_at_the_fermi_level_percent": {"In 5p": 40, "Zr 4d": 32, "In 5s": 17, "Pd 4d": 6, "the rest": 5}, "states_at_the_fermi_level_per_eV_per_atom_of_its_element": {"Zr 4d": 0.83, "Pd 4d": 0.16, "In 5s": 0.087, "In 5p": 0.21}}, "ground_state": {"method": "r²SCAN", "program": "our DFT code", "energy_above_hull_meV_per_atom": 57, "magnetic_order": "none"}, "notes_on_the_results": {"notes": ["Within 1.5 eV of the Fermi level the density of states, per eV and atom and averaged over about 0.1 eV, is highest (0.89) at +0.90 eV. Within 1.5 eV of the Fermi level it is lowest (0.26) at −0.70 eV."]}, "run_times": {"this_property": ["Our DFT code, r²SCAN single point with density of states (7 atoms, 320 k-points, 1,764-point k-mesh for the density of states): 32 s on 4 vCPUs (AMD EPYC)."]}}